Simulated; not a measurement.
{"formula": "Rb2AuAs", "space_group": "Cmcm", "property": "spin–orbit splittings at the band edges", "method": {"name": "r²SCAN with spin–orbit coupling", "program": "dft", "known_error": "In our tests on 11 semiconductors with no atom heavier than tellurium, r²SCAN's split-off energies were typically 5% under the measured ones (in Carrier and Wei, arXiv:cond-mat/0403409), while its gaps are usually too narrow, and its spin splittings have had only one test against measurement (Sakano et al., arXiv:1205.3005)."}, "notes": ["The bands, and so the gap, were made self-consistent with spin–orbit coupling, with no atom moved.", "The crystal has an inversion, which with time reversal keeps every level twofold, so no band's spins are split.", "The remaining notes are on the crystal's structure and ground state.", "The gap in r²SCAN+rVV10 is typically 20 to 30% too narrow, by our tests."], "values": {"r²SCAN_gap_without_the_coupling_eV": 1.23, "r²SCAN_gap_with_the_coupling_eV": 1.14, "valence_top_at": "Γ", "conduction_bottom_at": "Γ", "valence_spin_splitting_meV": 0, "valence_spin_splitting_coefficient_α_eV_Å": 0, "conduction_spin_splitting_meV": 0, "conduction_spin_splitting_coefficient_α_eV_Å": 0}, "structure": {"cell": {"a": 10.345, "b": 7.727, "c": 6.365}, "sites": [["Rb", "8g", 0.1708, 0.348, 0.25], ["Au", "4a", 0, 0, 0], ["As", "4c", 0, 0.7504, 0.25]], "relaxed_in": "r²SCAN+rVV10", "starting_structure": "a calculated one, made by putting other elements into a structure from the Materials Project or the Crystallography Open Database and relaxing it with the learned potential PET-OMat"}, "ground_state": {"method": "r²SCAN+rVV10", "program": "dft", "energy_above_hull_meV_per_atom": 0, "magnetic_order": "none"}, "notes_on_the_results": {"notes": ["Without the coupling, neither edge is a threefold level that lies clear of the other bands, so no split-off energy is given."]}, "run_times": {"this_property": ["r²SCAN single point, 2 runs (8 atoms): 11 s (36 k-points) and 19 s (144 k-points) on 4 vCPUs (Intel Xeon).", "r²SCAN single point with band energies, 2 runs (8 atoms, 36 k-points): 13 s (bands at 4 k-points) and 25 s (bands at 53 k-points) on 4 vCPUs (Intel Xeon).", "r²SCAN+SOC single point with band energies (8 atoms, 36 k-points, with a search for the band edges over many further k-points): 16 s on 16 vCPUs (Intel Xeon).", "Together these used 8.8 vCPU-minutes."]}}